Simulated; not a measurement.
{"material": "amorphous SiO₂/largely crystalline HfO₂ with an oxide layer of 75% Sm and 25% P", "family": "dipole layers between amorphous silica and largely crystalline hafnia", "design": {"dopant": "Sm", "codopant": "P", "share": 25}, "added_cations_1e14_per_cm2": {"P": 1.81, "Sm": 5.44}, "method": "Learned potentials made this structure. NEP89 quenched the two films, and PET-MAD relaxed them, and then, with every mass set to 25 u, melted the middle of the stack at 5000 K, held it at 3200 K for 4.5 ps, cooled it to 1400 K in 9 ps and then to 100 K, and relaxed it. r²SCAN in our DFT code at 500 eV (PAW, Γ point, dipole correction) then relaxed it for up to 12 steps, towards 0.12 eV/Å. Atoms tagged 0 stayed where the potentials put them, and those tagged 2 moved as one body. The undoped stacks' and crystalline oxides' values were calculated beforehand in our DFT code, with the same PAW files. A threshold shift is the vacuum step of a blank, which is the same stack with a layer of HfO₂, less this stack's. The learned potential is poor for open 4f shells, so it melted Y in place of Sm, and only the DFT relaxation tells the two apart. There Sm is trivalent, with its 4f electrons held in the core, so their levels are left out of the gap. In trials with P alone, no chain of bonds joined the silica to the hafnia in 3 of 16 cells. The shift of such a cell is that of two separate faces with the oxide between them, and not of a bonded gate stack.", "check_against_measurements": "This method missed its check: for six elements, differences between mean shifts were 0.32 V off, where 0.25 was allowed and predicting no change gives 0.44. That supports a large change's direction, and not its size. The other quantities are unchecked. No measured shift was compared for P. No measured shift was compared for Sm.", "limits": "There is no silicon channel, gate metal or fixed charge, and the layer was put at the interface by hand. The potentials have no explicit long-range electrostatics. PET-MAD's energies favour large dipoles more than r²SCAN's do, so it probably exaggerates differences between layers. The slab's free faces can set its gap. The melt's height is fixed by an assumed volume for each oxide, which the added thickness mostly repeats.", "note": "This is one small glass. Its step scatters from glass to glass by 0.6 to 1.2 V, depending on the layer, so only the mean of many is a prediction. A state's shares are as our DFT code divides it among the atoms, and another division would give other shares.", "caution": "Some of these results are doubtful; see the notes after them.", "zero_of_the_shifts": "The blank only adds HfO₂ to HfO₂, which should shift nothing, yet its vacuum step lies 0.26 ± 0.05 V from that of the stack with no layer, for an unknown cause. So the zero of these shifts is unsure by about that much, and those from the blank were mostly more negative than the measured ones.", "threshold_shift_of_all_cells_V": {"mean": -0.531, "standard_error": 0.08, "cells": 126, "mean_from_the_stack_with_no_layer": -0.278}, "r2SCAN": {"vacuum_step_hafnia_less_silica_eV": -1.21, "slab_gap_eV": 4.45, "highest_filled_state_shares": {"Si": 0.03, "O": 0.96, "Hf": 0.0, "P": 0.0, "Sm": 0.0}, "lowest_empty_state_shares": {"Si": 0.0, "O": 0.4, "Hf": 0.6, "P": 0.0, "Sm": 0.01}, "threshold_shift_V": -0.703, "largest_force_left_eV_per_angstrom": 0.069, "dopants": {"P": {"effective_coordination_number": 3.94, "oxygen_bond_angstrom": 1.533, "share_of_its_oxygens_on_Si": 0.12, "share_of_its_oxygens_on_Hf": 0.25}, "Sm": {"effective_coordination_number": 5.25, "oxygen_bond_angstrom": 2.317, "share_of_its_oxygens_on_Si": 0.3, "share_of_its_oxygens_on_Hf": 0.48}}, "Si_O_Si_bridges": 45, "oxygens_on_one_Si": 7, "O_O_bonds": 0}, "structure_from_the_learned_potentials": {"cell_angstrom": [10.5, 10.5, 30.0], "elements": "Si Si O O O O Si Si O Si Si Si O O Si O O O O O Si Si Si O Si Si O O Si Si O Si O O O O O Si Si O O O O O O O O O O O Si O Si O O O Si O O O Si O O O O O O O O Si Si O O O O O O O O Hf Hf O Hf Hf O O Hf O O Hf Hf O O O Hf O O O O O O O Hf O O Hf Hf Hf Hf O O Hf Hf O O O Hf Hf O O O O O O Hf O O Hf Hf O O O O Hf O O Hf O O O Hf O Hf O O O O O O O O O O P Sm O Sm Sm O P Sm O Sm Sm O O", "tags": "0101000101110111110101010110000011101111000110111011010110100001100110101222221122222221122112121212111111122221122122211121221212122111112211111111111111111111111111", "positions_angstrom": [[0.085, 1.847, 6.451], [1.078, 8.124, 9.515], [5.733, 1.923, 9.113], [1.262, 2.379, 11.586], [9.48, 2.924, 5.82], [9.494, 8.159, 6.391], [8.336, 3.964, 6.446], [2.559, 10.08, 14.848], [6.788, 7.422, 6.161], [2.797, 2.99, 11.561], [6.948, 1.031, 9.675], [4.762, 0.847, 12.921], [6.843, 3.628, 5.872], [1.625, 4.817, 14.786], [5.579, 9.205, 10.699], [2.657, 4.391, 12.451], [6.396, 8.317, 11.822], [1.85, 9.111, 13.719], [8.656, 5.58, 6.342], [1.244, 6.678, 12.846], [0.212, 9.227, 6.742], [10.239, 3.03, 11.831], [4.4, 2.756, 8.718], [0.01, 4.386, 12.663], [8.275, 7.118, 6.823], [8.935, 7.205, 9.782], [3.187, 9.31, 16.174], [4.267, 8.167, 5.379], [3.259, 9.254, 6.13], [3.869, 7.798, 8.498], [1.657, 8.867, 6.018], [5.261, 3.991, 6.133], [7.982, 4.404, 14.624], [8.619, 8.514, 10.659], [3.642, 7.662, 12.56], [4.216, 2.88, 5.508], [4.817, 10.32, 11.646], [7.379, 2.2, 12.523], [7.902, 7.496, 11.854], [3.508, 3.143, 10.085], [1.594, 2.156, 5.902], [10.28, 0.24, 6.255], [2.362, 7.375, 8.926], [4.701, 8.144, 9.85], [1.457, 0.623, 15.341], [8.092, 7.309, 8.443], [8.379, 1.378, 9.06], [3.826, 2.156, 12.532], [7.087, 1.371, 11.216], [3.715, 9.208, 7.7], [6.939, 4.888, 13.54], [1.489, 8.608, 11.038], [5.203, 6.975, 6.058], [8.27, 6.186, 10.864], [8.313, 3.641, 8.027], [6.209, 1.448, 13.474], [2.082, 8.048, 12.497], [0.012, 2.103, 8.052], [10.495, 6.918, 9.55], [4.516, 6.73, 7.498], [3.172, 1.799, 6.179], [5.078, 5.465, 5.433], [3.427, 1.845, 7.79], [9.72, 3.372, 10.328], [9.045, 2.227, 12.634], [3.462, 0.288, 5.622], [4.916, 3.97, 7.745], [5.595, 8.357, 17.552], [6.474, 9.986, 9.599], [9.313, 2.744, 8.92], [1.335, 5.125, 13.208], [0.502, 9.185, 8.36], [1.28, 5.986, 19.138], [4.249, 4.254, 22.808], [1.772, 2.499, 24.565], [4.581, 6.004, 24.619], [9.831, 2.497, 24.62], [1.772, 6.001, 24.566], [7.713, 1.047, 18.79], [9.616, 5.966, 19.438], [3.138, 9.501, 23.092], [7.021, 9.502, 24.564], [5.726, 7.75, 24.194], [0.475, 4.246, 24.195], [4.249, 0.752, 22.809], [1.721, 7.752, 22.607], [0.474, 7.747, 24.194], [1.334, 9.422, 19.263], [8.943, 10.356, 14.162], [0.477, 0.747, 24.195], [8.389, 9.5, 23.092], [8.048, 4.256, 19.028], [5.788, 6.333, 19.972], [9.501, 0.748, 22.807], [4.177, 2.598, 18.289], [6.971, 7.747, 22.607], [3.217, 0.788, 18.819], [1.772, 9.499, 24.565], [3.624, 5.668, 16.573], [7.023, 6.002, 24.567], [10.488, 0.956, 19.962], [2.978, 9.46, 21.055], [6.555, 4.35, 20.33], [5.155, 4.369, 18.718], [5.558, 2.426, 20.207], [2.031, 7.703, 20.304], [1.931, 4.316, 20.396], [3.138, 6.003, 23.093], [5.724, 0.75, 24.195], [4.58, 9.5, 24.619], [7.019, 2.499, 24.564], [3.989, 9.472, 17.965], [9.81, 9.404, 19.513], [9.832, 5.998, 24.617], [1.721, 4.25, 22.609], [7.161, 6.4, 12.98], [8.388, 2.497, 23.093], [8.388, 5.998, 23.092], [4.578, 2.504, 24.621], [5.753, 9.521, 20.203], [2.722, 2.496, 20.934], [10.461, 7.631, 20.342], [9.499, 4.246, 22.809], [8.084, 2.421, 20.966], [3.138, 2.502, 23.092], [6.971, 0.749, 22.608], [10.442, 4.06, 20.1], [5.723, 4.251, 24.196], [9.353, 2.523, 19.319], [6.968, 4.252, 22.609], [8.147, 5.965, 20.99], [1.721, 0.752, 22.608], [9.499, 7.749, 22.805], [6.9, 7.888, 20.519], [8.29, 7.737, 19.038], [2.955, 5.95, 21.016], [6.628, 0.793, 20.576], [2.405, 3.645, 18.524], [4.25, 7.752, 22.806], [9.831, 9.498, 24.619], [1.993, 0.597, 20.391], [3.444, 7.706, 18.77], [4.994, 6.312, 17.933], [6.731, 6.118, 16.949], [6.748, 2.559, 16.999], [9.797, 5.667, 17.446], [7.491, 0.162, 16.453], [6.868, 3.736, 12.391], [8.266, 9.634, 20.949], [7.086, 8.625, 14.65], [9.387, 8.271, 15.443], [9.632, 2.509, 17.323], [8.933, 8.115, 13.001], [8.603, 8.884, 14.285], [9.923, 0.561, 16.052], [9.539, 9.647, 17.644], [7.737, 8.222, 16.931], [5.364, 7.482, 13.749], [3.975, 0.115, 14.129], [6.862, 1.114, 17.422], [8.098, 4.362, 16.719], [5.42, 5.21, 14.124], [3.766, 4.067, 14.865], [1.502, 5.161, 17.112], [3.938, 2.7, 16.393], [5.442, 0.683, 17.87]]}, "structure_after_r2SCAN": {"cell_angstrom": [10.5, 10.5, 30.0], "elements": "Si Si O O O O Si Si O Si Si Si O O Si O O O O O Si Si Si O Si Si O O Si Si O Si O O O O O Si Si O O O O O O O O O O O Si O Si O O O Si O O O Si O O O O O O O O Si Si O O O O O O O O Hf Hf O Hf Hf O O Hf O O Hf Hf O O O Hf O O O O O O O Hf O O Hf Hf Hf Hf O O Hf Hf O O O Hf Hf O O O O O O Hf O O Hf Hf O O O O Hf O O Hf O O O Hf O Hf O O O O O O O O O O P Sm O Sm Sm O P Sm O Sm Sm O O", "tags": "0101000101110111110101010110000011101111000110111011010110100001100110101222221122222221122112121212111111122221122122211121221212122111112211111111111111111111111111", "positions_angstrom": [[0.085, 1.847, 6.451], [1.078, 8.136, 9.51], [5.733, 1.923, 9.113], [1.246, 2.412, 11.586], [9.48, 2.924, 5.82], [9.494, 8.159, 6.391], [8.336, 3.964, 6.446], [2.571, 10.143, 14.805], [6.788, 7.422, 6.161], [2.776, 3.019, 11.53], [6.95, 1.036, 9.676], [4.757, 0.887, 12.89], [6.843, 3.628, 5.872], [1.629, 4.81, 14.699], [5.559, 9.232, 10.697], [2.646, 4.45, 12.352], [6.379, 8.386, 11.842], [1.858, 9.177, 13.68], [8.656, 5.58, 6.342], [1.253, 6.742, 12.824], [0.212, 9.227, 6.742], [10.232, 3.089, 11.807], [4.4, 2.756, 8.718], [0.007, 4.47, 12.589], [8.275, 7.118, 6.823], [8.92, 7.233, 9.797], [3.114, 9.361, 16.152], [4.267, 8.167, 5.379], [3.259, 9.254, 6.13], [3.869, 7.798, 8.498], [1.657, 8.867, 6.018], [5.261, 3.991, 6.133], [8.013, 4.424, 14.526], [8.6, 8.55, 10.66], [3.636, 7.731, 12.492], [4.216, 2.88, 5.508], [4.79, 10.387, 11.602], [7.373, 2.253, 12.499], [7.866, 7.546, 11.858], [3.514, 3.142, 10.076], [1.594, 2.156, 5.902], [10.28, 0.24, 6.255], [2.362, 7.375, 8.926], [4.697, 8.158, 9.848], [1.506, 0.756, 15.217], [8.092, 7.309, 8.443], [8.385, 1.378, 9.066], [3.78, 2.191, 12.549], [7.105, 1.378, 11.218], [3.715, 9.208, 7.7], [6.93, 4.923, 13.486], [1.48, 8.669, 11.012], [5.203, 6.975, 6.058], [8.248, 6.229, 10.885], [8.313, 3.641, 8.027], [6.177, 1.531, 13.452], [2.08, 8.111, 12.458], [0.012, 2.103, 8.052], [10.484, 6.942, 9.578], [4.516, 6.73, 7.498], [3.172, 1.799, 6.179], [5.078, 5.465, 5.433], [3.427, 1.845, 7.79], [9.724, 3.41, 10.302], [9.032, 2.329, 12.619], [3.462, 0.288, 5.622], [4.916, 3.97, 7.745], [5.497, 8.327, 17.431], [6.469, 9.996, 9.597], [9.313, 2.744, 8.92], [1.343, 5.18, 13.138], [0.502, 9.185, 8.36], [1.217, 5.92, 19.19], [4.154, 4.202, 22.859], [1.678, 2.446, 24.617], [4.486, 5.951, 24.671], [9.736, 2.444, 24.671], [1.678, 5.949, 24.618], [7.652, 1.02, 18.81], [9.566, 5.938, 19.482], [3.044, 9.448, 23.144], [6.926, 9.45, 24.615], [5.632, 7.697, 24.245], [0.38, 4.193, 24.246], [4.154, 0.699, 22.86], [1.626, 7.699, 22.658], [0.379, 7.695, 24.245], [1.282, 9.374, 19.311], [8.806, 10.529, 13.971], [0.382, 0.694, 24.247], [8.294, 9.447, 23.144], [8.002, 4.214, 19.078], [5.744, 6.31, 19.972], [9.406, 0.696, 22.859], [4.151, 2.551, 18.338], [6.877, 7.695, 22.658], [3.169, 0.74, 18.86], [1.678, 9.446, 24.617], [3.594, 5.615, 16.583], [6.928, 5.95, 24.618], [10.437, 0.918, 20.012], [2.917, 9.407, 21.101], [6.498, 4.322, 20.349], [5.129, 4.336, 18.728], [5.513, 2.375, 20.225], [1.982, 7.652, 20.329], [1.864, 4.264, 20.466], [3.043, 5.95, 23.144], [5.629, 0.697, 24.246], [4.486, 9.447, 24.671], [6.924, 2.446, 24.616], [3.935, 9.44, 17.959], [9.764, 9.373, 19.58], [9.737, 5.945, 24.669], [1.626, 4.198, 22.661], [7.113, 6.457, 12.984], [8.293, 2.444, 23.145], [8.294, 5.945, 23.144], [4.484, 2.451, 24.672], [5.717, 9.469, 20.178], [2.655, 2.44, 21.002], [10.419, 7.587, 20.398], [9.404, 4.193, 22.86], [8.025, 2.357, 21.01], [3.044, 2.45, 23.144], [6.876, 0.697, 22.66], [10.383, 4.006, 20.137], [5.629, 4.199, 24.247], [9.297, 2.481, 19.369], [6.874, 4.199, 22.661], [8.078, 5.92, 21.034], [1.626, 0.7, 22.659], [9.405, 7.696, 22.857], [6.85, 7.841, 20.571], [8.25, 7.709, 19.109], [2.896, 5.901, 21.062], [6.576, 0.742, 20.617], [2.4, 3.581, 18.627], [4.155, 7.699, 22.857], [9.736, 9.445, 24.67], [1.946, 0.548, 20.435], [3.396, 7.675, 18.778], [4.928, 6.284, 17.932], [6.652, 6.094, 16.933], [6.646, 2.511, 17.038], [9.699, 5.754, 17.476], [7.456, 0.154, 16.465], [6.833, 3.782, 12.326], [8.193, 9.598, 21.004], [7.107, 8.702, 14.62], [9.458, 8.643, 15.377], [9.637, 2.537, 17.376], [8.922, 8.144, 13.01], [8.572, 9.054, 14.191], [9.925, 0.533, 15.997], [9.515, 9.637, 17.724], [7.766, 8.188, 16.922], [5.278, 7.53, 13.873], [4.018, 0.124, 14.112], [6.801, 1.069, 17.448], [8.044, 4.325, 16.693], [5.436, 5.19, 14.144], [3.759, 3.905, 14.77], [1.447, 5.01, 17.11], [3.833, 2.627, 16.454], [5.391, 0.609, 17.881]]}, "notes_on_the_results": {"known_limit": "Where our DFT code holds a lanthanide's 4f shell in the core, it uses pslibrary's PAW files with an added f projector. That projector was set by agreement with VASP, so a repeat in VASP isn't wholly independent. "}, "run_times": ["melt and quench of 2 cells with the learned potential PET-MAD, 64 runs (166 atoms): 2,978 to 6,451 s each on 4 vCPUs (AMD EPYC, Intel Xeon).", "r²SCAN relaxation in our DFT code, 128 runs (166 atoms): 169 to 1,270 s each on 16 vCPUs (AMD EPYC, Intel Xeon).", "HSE06 single point in our DFT code, 3 runs (166 atoms): 434 to 578 s each on 16 vCPUs (AMD EPYC)."]}